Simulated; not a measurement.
{"formula": "CdS", "space_group": "P6_3mc", "property": "point defect", "of": {"defect": "Y on Cd's site"}, "method": {"name": "DD-RSH-CAM supercell at one k-point, with the atoms relaxed from where r²SCAN+rVV10 left them after a search in PBEsol, and corrected for its size, with r²SCAN+rVV10's changes of energy in a larger supercell of 96 atoms", "program": "VASP 6.6.1, with our DFT code for the band gap and the permittivities, and pydefect 0.10.1 for the correction", "known_error": "Seventeen donors' levels were 0.19 eV from measured ones on average, but the six deeper than 0.1 eV were 0.4 off and the worst 1.7; those tests had no larger supercell and no relaxation in the hybrid."}, "notes": ["Charges from +1 to −1 were calculated, in a supercell of 48 atoms whose images lie 10.7 Å apart. There, at one mean-value k-point, away from Γ, VASP relaxed eight defect structures with PBEsol, and then, with r²SCAN+rVV10, the best at each charge that the defect held. A relaxation stops, often at its first step in the second functional, once it is predicted to gain under 4 meV more in the first or 8 meV in the second, and that gain is counted. One that runs out of steps may have up to 50 meV left. The size correction (after Kumagai and Oba) uses a static permittivity of 8.5 to 9.1 by axis.", "A DX centre isn't ruled out, since the search has missed that deep state of charge −1 in other such donors. Only the nearest neighbours are listed, so longer bonds may be left out.", "A shallow level's depth isn't the hybrid's own, since the model takes its mass and permittivity from the study in r²SCAN.", "The remaining notes are on the crystal's structure and ground state.", "The gap in r²SCAN+rVV10 is typically 20 to 30% too narrow, by our tests."], "caution": "Some of these results are doubtful; see the notes after them.", "structure": {"cell": {"a": 4.145, "c": 6.733}, "sites": [["Cd", "2b", "1/3", "2/3", 0], ["S", "2b", "1/3", "2/3", 0.377]], "relaxed_in": "r²SCAN+rVV10", "starting_structure": "a measured one from the Crystallography Open Database"}, "values": {"host_band_gap_eV": 2.82, "stable_charges": [1, 0], "further_charges_may_be_stable": true, "transition_levels": [{"charges": "+1/0", "above_valence_band_eV": 2.79, "below_conduction_band_eV": 0.03, "kind": "shallow donor"}]}, "ground_state": {"method": "r²SCAN+rVV10", "program": "our DFT code", "energy_above_hull_meV_per_atom": 0, "magnetic_order": "none"}, "notes_on_the_results": {"notes": ["VASP then relaxed the perfect cell and two of the defect's structures in DD-RSH-CAM, on the same lattice but without dispersion forces. The perfect cell's atoms hardly moved. The valence-band top is the perfect cell's highest level, moved by r²SCAN's step from its k-point to the true top, and the gap of 2.8 eV is DD-RSH-CAM's by our DFT code. DD-RSH-CAM's share of exact exchange falls from 100% at short range to 18% at long range, which is the inverse of the crystal's electronic permittivity, and is half way between at 0.4 Å.", "With r²SCAN+rVV10, VASP also relaxed the states that are stable or nearly so in a larger supercell, of 96 atoms whose images lie 13.5 Å apart, and corrected them likewise. That changed their energies by −0.01 eV at +1. DD-RSH-CAM wasn't run in that cell, and its energies at those charges are given the same changes.", "As the Fermi level rises through the gap, the defect's charge goes from +1 to 0. (+1/0) is shallow: no deeper state of its electron was found, and a hydrogen-like model with a calculated band mass of 0.17 free-electron masses binds it by roughly 0.03 eV. No negative state was found to be stable in the gap.", "Counting from the valence-band top, the study from r²SCAN+rVV10's energies, in HSE06's gap of 2.2 eV, has (+1/0) shallow, about 0.03 eV from the conduction-band bottom by a hydrogen-like model.", "At a charge of +1, it has 4 S at 2.57 Å, where Cd had 4 S at 2.53 Å.", "In DD-RSH-CAM some of the charge is in a band at a charge of 0, so that state is left out.", "The defect's own relaxation in DD-RSH-CAM gained 0.01 eV at +1.", "These further numbers aren't settled. A state at a charge of 0 isn't counted, since some of the charge is in a band. If it is counted, then by DD-RSH-CAM's own states, at +1 and 0, (+1/0) lies 0.51 eV inside the conduction band. The energy of so spread an electron depends on the cell. At its one k-point, the perfect crystal's lowest empty level lies 1.01 eV above the conduction-band bottom, and the electron gains up to 0.31 eV by exchange with itself."]}, "run_times": {"this_property": ["Our DFT code, r²SCAN DFPT permittivity and Born charges with their ground state (4 atoms, 196 k-points, 600-point k-mesh for the density and further k-points of its own for the field's response): 41 s on 4 vCPUs (AMD EPYC).", "Our DFT code, RPA@r²SCAN dielectric matrix at one q-point with its ground state (4 atoms, 2×2×2 k-mesh, 899 empty bands, 150 eV screening cutoff): 7 s on 16 vCPUs (AMD EPYC).", "Our DFT code, DD-RSH-CAM single point (4 atoms, 144 k-points): 13 s on 16 vCPUs (AMD EPYC).", "Our DFT code, r²SCAN single point, 2 runs (4 atoms): 6 s (144 k-points) and 8 s (486 k-points) on 4 vCPUs (AMD EPYC).", "Our DFT code, r²SCAN single point with band energies, 3 runs (4 atoms): from 5 s (144 k-points, bands at 3 k-points) to 6 s (245 k-points, bands at 4 k-points) on 4 vCPUs (AMD EPYC), summing to 17 s.", "Our DFT code, HSE06 single point (4 atoms, 144 k-points): 10 s on 16 vCPUs (AMD EPYC).", "Our DFT code, r²SCAN DFPT Γ-point phonons, permittivity and Born charges with their ground state (4 atoms, 196 k-points, 600-point k-mesh for the density and further k-points of its own for the field's response): 61 s on 4 vCPUs (AMD EPYC).", "pydefect, finite-size charge corrections, 9 runs: 2 s each on 4 vCPUs (Intel Xeon), summing to 18 s.", "Its runs, timed or not, include those on the perfect crystal, and the semilocal search for the defect's structures."]}}